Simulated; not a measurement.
{"material": "amorphous Ti₆₉Zr₂₅La₆ oxide", "family": "optical oxide films and glasses", "design": {"base": "Ti", "second": "La", "second_percent": 6, "third": "Zr", "third_percent": 25, "fourth": null, "fourth_percent": 0}, "nominal_atomic_percent": {"La": 2.02, "O": 66.33, "Ti": 23.23, "Zr": 8.42}, "method": "One cell of this glass, which learned potentials quenched from the melt and DFT then relaxed. One cell's values scatter about the glass's. Springs kept the hot anions from pairing. So fast a quench leaves more disorder than a real glass has, and the composition may really crystallise or unmix. VASP then calculated the cells in r²SCAN+rVV10 at one k-point, without spin. A cell counts as relaxed if no force is over 0.15 eV/Å. A learned potential proposes how the ions follow a strain or a field, and directions in which it slides are pinned. That can leave one cell's modulus a fifth too high. The moduli are Voigt's averages, an upper bound. Neighbours are counted within 1.32 times the cation's usual distance to its three nearest anions, and their means are over the cations. The mean bond length averages each kind of bond's median. The formation energy is from the elements' crystals and molecules, whose runs had their own cutoff and k-meshes, with no correction. The electrons' responses are plain r²SCAN's. The spectrum is of independent electrons on a finer mesh, with the empty bands raised by HSE06's shift. Tauc's line is fitted where α is 30,000 to 200,000 per cm, and no gap is given where it ends well below the cells' lowest transitions. The index is at 633 nm, from ε∞ in a finite field, with that spectrum's dispersion.", "check_against_measurements": {"summary": "Against measurements on dense films and bulk glasses of oxides and oxynitrides, this method's mean error, and its root-mean-square error in a change, were: density 1% low and 5% (45 cases); Young's modulus 18% low and 21% (29 cases); index 1% high and 3% (34 cases); dielectric constant κ 3% low and 37% (76 cases); Tauc gap 13% low and 23% (31 cases, and 1 with no value). Over amorphous materials of all sorts, they were 1% high and 2% for 50 bond lengths, and 1% high and 13% for 53 coordination numbers. No formation energy or thermal conductivity was compared.", "properties": {"density": {"bar": "met", "least_change_taken_as_resolved": "12%"}, "Young's modulus": {"bar": "missed, with an error in a change of 21% (23% among films), against a bar of 11% and 64% for predicting no change", "least_change_taken_as_resolved": "26%"}, "refractive index": {"bar": "missed, with an error in a change of 4.1% among films, against a bar of 3.5% and 19% for predicting no change", "least_change_taken_as_resolved": "7%"}, "dielectric constant κ": {"bar": "missed, with an error in a change of 37% (45% among films), against a bar of 15% and 90% for predicting no change", "least_change_taken_as_resolved": "57%"}, "Tauc gap": {"bar": "missed, with an error in a change of 23%, against a bar of 9% and 39% for predicting no change", "least_change_taken_as_resolved": "26%"}, "mean bond length": {"bar": "missed, with an error in a change of 2.7% among films, against a bar of 2% and 22% for predicting no change", "least_change_taken_as_resolved": "4%"}, "mean coordination number": {"bar": "missed, with an error in a change of 13% (15% among films), against a bar of 10% and 69% for predicting no change", "least_change_taken_as_resolved": "17%"}}}, "atoms_in_the_cell": {"La": 2, "O": 67, "Ti": 23, "Zr": 9}, "density_g_per_cm3": 4.629, "youngs_modulus_gpa": 113.733, "mean_coordination": 6.088, "mean_bond_length_angstrom": 2.05, "formation_energy_ev_per_atom": -3.452, "bulk_modulus_gpa": 94.564, "shear_modulus_gpa": 43.759, "failures": [], "structure_from_the_learned_potential": {"cubic_cell_side_angstrom": 10.545, "positions_angstrom": {"La": [[10.112, 7.978, 3.122], [7.592, 4.91, 9.171]], "O": [[5.187, 0.574, 2.827], [1.826, 4.228, 5.961], [4.991, 2.272, 1.073], [3.447, 4.425, 2.857], [9.239, 9.858, 0.004], [7.801, 1.668, 2.65], [1.462, 2.701, 4.082], [5.894, 6.319, 2.171], [7.893, 7.198, 3.558], [6.79, 7.158, 8.913], [10.198, 5.253, 9.86], [5.919, 5.838, 4.741], [1.342, 6.488, 2.609], [9.673, 4.789, 7.248], [8.206, 6.844, 6.277], [7.445, 9.841, 8.415], [0.129, 1.311, 1.59], [1.055, 0.322, 5.337], [0.262, 2.796, 9.793], [6.094, 1.224, 7.658], [4.967, 8.954, 1.624], [2.019, 5.022, 8.401], [5.272, 0.062, 5.455], [6.876, 3.891, 7.004], [7.779, 9.7, 2.406], [2.846, 3.531, 10.345], [3.764, 7.418, 3.048], [9.617, 7.906, 8.952], [2.156, 9.425, 2.812], [3.144, 9.686, 0.259], [1.088, 0.336, 9.659], [9.418, 5.976, 1.9], [7.804, 9.988, 5.668], [1.253, 6.941, 6.808], [8.266, 1.681, 0.311], [6.076, 3.638, 2.848], [10.299, 10.294, 7.431], [5.864, 8.111, 6.617], [7.664, 4.305, 0.94], [6.257, 0.083, 0.031], [3.167, 0.89, 4.248], [5.992, 8.727, 3.998], [5.038, 4.774, 9.82], [4.655, 9.436, 8.3], [0.737, 8.136, 0.726], [9.392, 1.786, 5.616], [0.864, 2.487, 7.435], [7.64, 7.776, 0.691], [2.268, 6.09, 0.382], [3.966, 1.118, 9.713], [6.847, 2.146, 5.183], [10.466, 5.885, 4.655], [2.623, 0.421, 7.284], [3.155, 5.927, 4.874], [9.859, 10.44, 3.581], [1.832, 8.726, 8.609], [10.305, 8.484, 5.515], [4.111, 3.003, 7.78], [2.645, 1.686, 1.828], [4.227, 2.919, 5.216], [8.45, 4.236, 4.357], [6.44, 2.748, 9.687], [8.746, 1.868, 8.334], [0.86, 4.036, 1.771], [4.162, 7.316, 10.037], [4.085, 6.236, 7.724], [3.113, 8.708, 5.568]], "Ti": [[8.258, 3.223, 5.762], [6.109, 9.972, 6.925], [7.315, 1.099, 9.202], [4.538, 5.838, 3.445], [2.629, 5.762, 6.608], [6.583, 8.179, 2.116], [4.71, 0.228, 0.83], [1.433, 2.642, 0.717], [9.661, 0.0, 5.585], [0.323, 9.055, 9.784], [4.481, 2.922, 9.618], [5.095, 7.637, 8.433], [3.426, 5.579, 9.608], [8.064, 8.531, 9.616], [0.406, 4.223, 8.489], [5.55, 2.685, 6.568], [6.83, 7.334, 5.195], [2.98, 10.303, 8.959], [8.956, 0.562, 1.575], [10.511, 1.318, 8.463], [9.992, 6.523, 6.214], [0.407, 5.701, 1.009], [6.838, 2.71, 1.279]], "Zr": [[1.498, 9.113, 6.576], [7.59, 5.226, 2.799], [2.345, 2.111, 5.943], [1.587, 4.786, 3.869], [1.277, 0.711, 3.248], [4.182, 2.47, 3.097], [6.907, 0.304, 3.986], [3.987, 9.459, 3.996], [2.87, 7.922, 1.257]]}}, "structure_relaxed_by_dft": {"cubic_cell_side_angstrom": 10.548, "positions_angstrom": {"La": [[10.135, 7.975, 3.142], [7.596, 4.881, 9.174]], "O": [[5.196, 0.586, 2.827], [1.81, 4.224, 5.978], [4.978, 2.283, 1.073], [3.445, 4.427, 2.846], [9.236, 9.872, 10.523], [7.81, 1.681, 2.647], [1.489, 2.699, 4.064], [5.894, 6.33, 2.167], [7.881, 7.222, 3.527], [6.808, 7.134, 8.895], [10.216, 5.249, 9.88], [5.942, 5.84, 4.727], [1.341, 6.481, 2.613], [9.683, 4.817, 7.277], [8.225, 6.869, 6.233], [7.446, 9.841, 8.421], [0.125, 1.303, 1.591], [1.051, 0.339, 5.339], [0.245, 2.799, 9.807], [6.106, 1.224, 7.662], [4.948, 8.968, 1.657], [2.024, 5.051, 8.415], [5.277, 0.072, 5.455], [6.882, 3.876, 7.009], [7.775, 9.718, 2.393], [2.825, 3.517, 10.342], [3.757, 7.407, 3.052], [9.632, 7.912, 8.93], [2.141, 9.422, 2.795], [3.153, 9.692, 0.248], [1.099, 0.339, 9.67], [9.417, 5.954, 1.918], [7.803, 10.008, 5.671], [1.267, 6.957, 6.8], [8.262, 1.677, 0.314], [6.067, 3.636, 2.85], [10.306, 10.31, 7.435], [5.874, 8.122, 6.613], [7.66, 4.299, 0.943], [6.259, 0.084, 0.042], [3.168, 0.872, 4.245], [6.002, 8.746, 3.998], [5.033, 4.772, 9.838], [4.657, 9.433, 8.29], [0.73, 8.126, 0.714], [9.377, 1.783, 5.635], [0.864, 2.496, 7.457], [7.634, 7.796, 0.677], [2.282, 6.089, 0.403], [3.986, 1.109, 9.706], [6.834, 2.149, 5.169], [10.471, 5.888, 4.671], [2.63, 0.434, 7.289], [3.157, 5.901, 4.874], [9.847, 10.449, 3.588], [1.836, 8.732, 8.609], [10.313, 8.514, 5.52], [4.131, 3.012, 7.794], [2.648, 1.667, 1.821], [4.221, 2.907, 5.22], [8.457, 4.227, 4.342], [6.445, 2.745, 9.704], [8.745, 1.872, 8.348], [0.866, 4.034, 1.756], [4.17, 7.328, 10.029], [4.096, 6.235, 7.72], [3.116, 8.71, 5.556]], "Ti": [[8.24, 3.209, 5.746], [6.101, 9.987, 6.927], [7.325, 1.093, 9.215], [4.536, 5.834, 3.445], [2.629, 5.755, 6.614], [6.588, 8.173, 2.115], [4.707, 0.226, 0.838], [1.418, 2.617, 0.728], [9.659, 10.537, 5.594], [0.325, 9.056, 9.783], [4.466, 2.922, 9.658], [5.113, 7.63, 8.414], [3.432, 5.603, 9.623], [8.076, 8.526, 9.598], [0.422, 4.221, 8.496], [5.534, 2.682, 6.579], [6.829, 7.352, 5.181], [2.995, 10.297, 8.958], [8.946, 0.556, 1.595], [10.519, 1.322, 8.488], [10.003, 6.521, 6.234], [0.401, 5.705, 1.017], [6.838, 2.705, 1.27]], "Zr": [[1.504, 9.122, 6.574], [7.59, 5.222, 2.804], [2.334, 2.102, 5.945], [1.582, 4.781, 3.87], [1.28, 0.7, 3.248], [4.17, 2.479, 3.102], [6.906, 0.32, 3.987], [3.99, 9.467, 3.983], [2.877, 7.928, 1.265]]}}, "run_times": ["melt and quench on the learned potential PET-MAD-S 1.6 (with VASP's single points, to correct its pressure), 6 runs (98 to 101 atoms): 7,456 to 11,987 s each on 4 vCPUs (AMD EPYC).", "r²SCAN+rVV10 relaxation in VASP, 6 runs (98 to 101 atoms): 386 to 1,122 s each on 16 vCPUs (AMD EPYC, Intel Xeon).", "r²SCAN response to a field in VASP, 4 runs (98 to 101 atoms): 1,603 to 4,363 s each on 16 vCPUs (AMD EPYC, Intel Xeon).", "r²SCAN+rVV10 force constants in VASP, 4 runs (98 to 101 atoms): 667 to 1,077 s each on 16 vCPUs (AMD EPYC, Intel Xeon).", "r²SCAN+rVV10 elastic constants in VASP, 6 runs (98 to 101 atoms): 1,046 to 3,351 s each on 16 vCPUs (AMD EPYC, Intel Xeon).", "HSE06 levels in VASP, 4 runs (98 to 101 atoms): 231 to 362 s each on 16 vCPUs (AMD EPYC, Intel Xeon).", "r²SCAN optical spectrum in VASP, 4 runs (98 to 101 atoms): 1,080 to 1,427 s each on 16 vCPUs (AMD EPYC)."]}